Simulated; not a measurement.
{"formula": "Y6Sb2AsTe3", "space_group": "C2/m", "property": "plasma frequency and Fermi velocity", "method": {"name": "r²SCAN+rVV10", "program": "The DFT code and BoltzTraP2 26.3.1", "known_error": "In our tests on 28 metals, its plasma frequencies missed the measured ones by 13% in the median and were mostly too high, most of all in the magnets Fe and FeSn, at 1.7 and 2.6 times the measured."}, "notes": ["BoltzTraP2 interpolated the bands from 10112 irreducible k-points. The sums over the Fermi surface are at 300 K, without spin–orbit coupling. The plasma frequency is Drude's, unscreened. All electrons are taken to have one mean free path λ, which isn't calculated. Correlations that make electrons heavier are left out."], "values": {"plasma_frequency_eV": 3.05, "rms_fermi_velocity_1e5_m_per_s": 5.3, "resistivity_times_mean_free_path_1e-16_ohm_m2": 29.9, "lowest_plasma_frequency_eV": 2.66, "highest_plasma_frequency_eV": 3.42, "resistivity_times_mean_free_path_along_best_axis_1e-16_ohm_m2": 24.3, "resistivity_times_mean_free_path_along_worst_axis_1e-16_ohm_m2": 39.5}, "structure": {"cell": {"a": 18.896, "b": 4.295, "c": 8.672, "beta": 103.69}, "sites": [["Y", "4i", 0.1543, 0, 0.0823], ["Y", "4i", 0.1676, 0, 0.5763], ["Y", "4i", 0.4991, 0, 0.7763], ["Sb", "4i", 0.3336, 0, 0.6679], ["As", "2a", 0, 0, 0], ["Te", "2c", 0, 0, 0.5], ["Te", "4i", 0.3303, 0, 0.1652]], "relaxed_in": "r²SCAN+rVV10", "starting_structure": "a calculated one from the Alexandria database"}, "ground_state": {"method": "r²SCAN+rVV10", "program": "dft", "energy_above_hull_meV_per_atom": 10, "magnetic_order": "none"}, "notes_on_the_results": {"notes": ["The plasma frequency is 3.42 eV along b, 3.03 at 6° from the normal to the bc plane and 2.66 at 6° from c, with a root mean square of 3.05. On their own k-mesh, these sums have 0.36 states per eV and atom at the Fermi level.", "The resistivity times λ is 24.3 × 10⁻¹⁶ Ω m² along b, 29.3 at 6° from the normal to the bc plane and 39.5 at 6° from c, with a harmonic mean of 29.9."]}, "run_times": {"this_property": ["r²SCAN+rVV10 single point with band energies, 18 runs (12 atoms, 135 k-points): from 14 s (bands at 69 k-points) to 89 s (bands at 1,685 k-points) on 16 vCPUs, summing to 16 min.", "BoltzTraP2, band interpolation and Boltzmann transport, 4 runs (12 atoms, 5 bands): from 3 s (429 irreducible k-points) to 6 s (1,171 irreducible k-points) on 4 vCPUs (AMD EPYC), summing to 17 s.", "BoltzTraP2, band interpolation and Boltzmann transport, 2 runs (12 atoms, 5 bands): 27 s (3,554 irreducible k-points) and 4.7 min (10,112 irreducible k-points) on 32 vCPUs (AMD EPYC).", "Together these used 7.1 vCPU-hours."]}}